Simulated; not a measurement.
{"formula": "Co7Ni2Ir", "space_group": "C2/m", "property": "Bader charges", "method": {"name": "r²SCAN, with Bader's analysis of the density", "program": "our DFT code", "known_error": "In our tests on over 100 crystals, our DFT code's and VASP's mean charges of an element differed by 0.01 e in the median, and by about 0.3 e at most, in perchlorates, where our DFT code's match a calculation with all the electrons."}, "notes": ["Sites are numbered by element in the order of the structure's list, and are given only where an element's atoms differ by 0.05 e or more.", "A Bader charge is not an oxidation state: in a salt it's usually smaller, and in an alloy it also counts how the atoms share the space.", "Our own script averages the atoms' charges, and gives any maximum of the density on a bond between two like atoms of a non-metal or metalloid to those atoms.", "Electrons between the atoms, as in an electride, count as an atom's unless the density has a maximum there.", "The values leave out spin–orbit coupling.", "The remaining notes are on the crystal's structure and ground state.", "r²SCAN puts the magnetic metals Cr, Fe and Co too low in energy beside many of their compounds, so one that has been made can seem unstable, most of all where that element is among its competing phases.", "r²SCAN can give a metal moments that are too large, or that the real one lacks, and can choose the wrong order."], "values": {"mean_charges_e": {"Co": 0.14, "Ni": -0.15, "Ir": -0.66}, "charges_of_unlike_sites_e": {"Co1": 0.04, "Co2": 0.12, "Co3": 0.16, "Co4": 0.17}, "mean_basin_volumes_Å3": {"Co": 10.6, "Ni": 11.0, "Ir": 15.9}}, "structure": {"cell": {"a": 13.172, "b": 2.559, "c": 6.884, "beta": 105.13}, "sites": [["Co", "2a", 0, 0, 0], ["Co", "4i", 0.2017, 0, 0.6002], ["Co", "4i", 0.3964, 0, 0.7084], ["Co", "4i", 0.398, 0, 0.189], ["Ni", "4i", 0.2024, 0, 0.1012], ["Ir", "2c", 0, 0, 0.5]], "relaxed_in": "r²SCAN", "starting_structure": "a calculated one from the Alexandria database"}, "ground_state": {"method": "r²SCAN", "program": "our DFT code", "energy_above_hull_meV_per_atom": 58, "magnetic_order": "ferromagnetic"}, "run_times": {"this_property": ["Our DFT code, r²SCAN single point with Bader charges (10 atoms, 784 k-points, spin-polarised): 93 s on 16 vCPUs (AMD EPYC)."]}}